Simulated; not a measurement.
{"material": "amorphous SiO₂/largely crystalline HfO₂ with an oxide layer of 75% Ta and 25% Li", "family": "dipole layers between amorphous silica and largely crystalline hafnia", "design": {"dopant": "Li", "codopant": "Ta", "share": 75}, "added_cations_1e14_per_cm2": {"Li": 1.81, "Ta": 5.44}, "method": "Learned potentials made this structure. NEP89 quenched the two films, and PET-MAD relaxed them, and then, with every mass set to 25 u, melted the middle of the stack at 5000 K, held it at 3200 K for 4.5 ps, cooled it to 1400 K in 9 ps and then to 100 K, and relaxed it. r²SCAN at 500 eV (PAW, Γ point, dipole correction) then relaxed it for up to 12 steps, towards 0.12 eV/Å. Atoms tagged 0 stayed where the potentials put them, and those tagged 2 moved as one body. The undoped stacks' and crystalline oxides' values were calculated beforehand in the DFT code, with the same PAW files. A threshold shift is the vacuum step of a blank, which is the same stack with a layer of HfO₂, less this stack's.", "check_against_measurements": "This method missed its check: for six elements, differences between mean shifts were 0.32 V off, where 0.25 was allowed and predicting no change gives 0.44. That supports a large change's direction, and not its size. The other quantities are unchecked. No measured shift was compared for Li.", "limits": "There is no silicon channel, gate metal or fixed charge, and the layer was put at the interface by hand. The potentials have no explicit long-range electrostatics. PET-MAD's energies favour large dipoles more than r²SCAN's do, so it probably exaggerates differences between layers. The slab's free faces can set its gap. The melt's height is fixed by an assumed volume for each oxide, which the added thickness mostly repeats.", "note": "This is one small glass. Its step scatters from glass to glass by 0.6 to 1.2 V, depending on the layer, so only the mean of many is a prediction. A state's shares are as the DFT code divides it among the atoms, and another division would give other shares.", "zero_of_the_shifts": "The blank only adds HfO₂ to HfO₂, which should shift nothing, yet its vacuum step lies 0.26 ± 0.05 V from that of the stack with no layer, for an unknown cause. So the zero of these shifts is unsure by about that much, and those from the blank were mostly more negative than the measured ones.", "threshold_shift_of_all_cells_V": {"mean": -0.517, "standard_error": 0.08, "cells": 126, "mean_from_the_stack_with_no_layer": -0.257}, "r2SCAN": {"vacuum_step_hafnia_less_silica_eV": -1.419, "slab_gap_eV": 3.891, "highest_filled_state_shares": {"O": 0.94, "Si": 0.0, "Hf": 0.02, "Ta": 0.04, "Li": 0.0}, "lowest_empty_state_shares": {"O": 0.34, "Si": 0.01, "Hf": 0.06, "Ta": 0.59, "Li": 0.01}, "threshold_shift_V": 0.05, "largest_force_left_eV_per_angstrom": 0.048, "dopants": {"Li": {"effective_coordination_number": 3.91, "oxygen_bond_angstrom": 2.031, "share_of_its_oxygens_on_Si": 0.56, "share_of_its_oxygens_on_Hf": 0.67}, "Ta": {"effective_coordination_number": 4.86, "oxygen_bond_angstrom": 1.931, "share_of_its_oxygens_on_Si": 0.29, "share_of_its_oxygens_on_Hf": 0.61}}, "Si_O_Si_bridges": 43, "oxygens_on_one_Si": 12, "O_O_bonds": 0}, "structure_from_the_learned_potentials": {"cell_angstrom": [10.5, 10.5, 29.0], "elements": "O O Si O O O O Si Si O O Si O O O Si O O Si Si Si O O Si O O O Si O O Si Si O O O O O Si Si O O O Si Si O O Si O O Si O O O O O O O O O Si O Si Si O O O O Si Si O O Si Hf O O O Hf Hf O O O Hf O Hf O Hf Hf O O Hf Hf O O O O Hf O O O O Hf Hf O Hf Hf O O O O O O O O O Hf Hf Hf Hf O O O O O Hf O O Hf O O O O Hf O O O Hf Hf O O O Hf O O O Ta O Ta O O O Ta O O O O O Ta O Li O Ta O Li O O O O Ta", "tags": "100010111010110001101101111100110011101101010001000101011110010100001000112212121111212222222122211212122112112211121222122111111112122211221221111111111111111111111111", "positions_angstrom": [[10.056, 1.873, 11.126], [0.514, 7.755, 8.016], [7.578, 5.099, 6.054], [5.448, 2.96, 7.408], [10.141, 9.634, 10.551], [6.96, 9.418, 5.837], [9.58, 7.227, 11.978], [9.271, 2.718, 12.297], [3.05, 0.288, 9.518], [1.35, 4.02, 5.47], [0.714, 9.11, 12.847], [0.034, 3.964, 6.454], [1.594, 0.861, 10.106], [3.132, 10.297, 12.312], [3.249, 5.728, 5.7], [6.077, 6.374, 8.308], [7.47, 6.648, 5.48], [9.95, 5.975, 9.817], [10.44, 0.686, 10.064], [3.808, 7.034, 6.464], [5.12, 3.046, 11.012], [5.978, 4.267, 11.632], [5.039, 7.69, 5.636], [7.143, 9.179, 18.534], [1.215, 5.653, 11.792], [6.316, 10.331, 13.31], [6.018, 1.954, 10.224], [5.579, 5.83, 11.403], [6.71, 7.757, 7.741], [0.316, 5.029, 7.646], [6.007, 0.404, 9.721], [2.368, 8.92, 12.562], [4.504, 6.445, 7.838], [2.979, 3.756, 7.541], [5.93, 4.717, 14.506], [4.184, 2.299, 12.1], [9.358, 4.351, 11.902], [4.164, 3.02, 8.365], [10.111, 5.746, 11.419], [0.875, 2.522, 16.458], [4.05, 3.232, 5.217], [2.033, 6.163, 9.395], [5.555, 2.891, 5.802], [9.842, 8.842, 11.944], [9.461, 0.794, 8.648], [3.743, 1.508, 8.774], [9.966, 0.881, 7.119], [4.536, 10.168, 10.015], [0.534, 10.145, 6.806], [2.902, 4.169, 5.95], [2.411, 9.718, 8.546], [6.124, 6.299, 9.926], [6.595, 4.036, 5.29], [5.306, 8.079, 14.699], [0.008, 2.388, 6.842], [8.306, 7.817, 17.996], [7.066, 10.237, 10.778], [3.928, 5.902, 11.399], [2.458, 7.956, 11.29], [0.559, 6.25, 8.657], [9.084, 4.483, 5.889], [7.487, 0.228, 12.293], [1.488, 8.949, 7.46], [4.313, 3.778, 9.778], [8.576, 0.774, 6.309], [6.12, 1.372, 5.627], [6.996, 5.216, 7.59], [7.029, 0.372, 6.563], [2.453, 6.35, 10.953], [2.605, 8.134, 6.574], [6.599, 0.377, 8.188], [6.583, 7.89, 6.117], [9.282, 4.066, 19.564], [3.168, 9.104, 20.094], [6.457, 5.628, 23.774], [1.538, 0.38, 21.968], [3.948, 3.952, 19.578], [2.649, 9.127, 22.25], [6.112, 1.578, 16.778], [9.315, 3.878, 21.77], [2.889, 3.637, 17.806], [2.202, 4.147, 15.891], [8.271, 0.119, 18.148], [6.987, 6.02, 18.197], [4.015, 2.13, 23.739], [1.787, 9.036, 18.484], [0.063, 0.376, 23.356], [4.068, 0.38, 21.774], [9.264, 2.129, 23.73], [2.652, 2.13, 22.259], [7.899, 5.627, 22.247], [9.262, 5.632, 23.726], [6.458, 9.123, 23.775], [0.076, 5.492, 19.914], [1.206, 2.128, 23.783], [5.314, 0.374, 23.36], [4.066, 3.877, 21.775], [10.294, 0.054, 15.915], [0.287, 8.949, 19.952], [6.784, 3.875, 21.968], [4.299, 7.195, 19.686], [5.312, 7.375, 23.353], [0.5, 5.232, 15.745], [5.313, 3.876, 23.36], [7.901, 2.127, 22.252], [7.28, 3.875, 18.502], [2.969, 5.646, 20.16], [1.535, 3.878, 21.969], [8.265, 6.315, 15.339], [3.402, 7.645, 17.987], [9.313, 7.376, 21.763], [6.785, 0.376, 21.965], [2.744, 3.08, 14.346], [6.057, 10.416, 19.093], [6.228, 0.094, 15.412], [0.06, 3.878, 23.358], [1.628, 1.941, 18.285], [2.649, 5.629, 22.253], [1.205, 5.63, 23.777], [9.317, 0.381, 21.768], [5.271, 5.426, 19.178], [4.063, 7.375, 21.769], [6.458, 2.124, 23.779], [4.3, 0.554, 19.686], [8.159, 1.967, 20.074], [0.077, 2.437, 19.43], [9.582, 0.279, 19.682], [2.842, 2.168, 20.102], [8.01, 5.815, 20.116], [2.211, 9.055, 16.379], [8.721, 2.472, 17.073], [0.06, 7.377, 23.35], [8.15, 9.155, 20.082], [1.532, 7.378, 21.958], [4.015, 9.125, 23.725], [7.899, 9.126, 22.245], [3.816, 7.585, 15.952], [9.075, 5.431, 17.812], [6.783, 7.377, 21.958], [1.207, 9.124, 23.775], [9.662, 7.244, 19.622], [9.264, 9.128, 23.72], [4.013, 5.63, 23.73], [6.649, 9.306, 16.849], [3.264, 1.417, 13.581], [6.112, 7.856, 19.048], [6.464, 6.353, 14.683], [5.31, 2.361, 19.344], [8.72, 9.707, 12.698], [9.813, 2.651, 13.85], [7.052, 1.979, 18.32], [0.448, 7.452, 17.843], [0.584, 0.202, 18.292], [5.776, 6.455, 16.583], [3.049, 0.381, 18.173], [2.647, 8.359, 14.07], [9.884, 6.508, 16.424], [8.07, 0.806, 15.105], [5.584, 8.616, 12.89], [10.242, 8.064, 15.266], [9.603, 1.814, 15.597], [6.193, 6.739, 12.603], [8.773, 9.514, 16.536], [4.361, 0.751, 14.849], [1.63, 0.617, 14.227], [3.154, 5.85, 15.586], [7.881, 1.832, 12.353], [1.033, 9.44, 14.983]]}, "structure_after_r2SCAN": {"cell_angstrom": [10.5, 10.5, 29.0], "elements": "O O Si O O O O Si Si O O Si O O O Si O O Si Si Si O O Si O O O Si O O Si Si O O O O O Si Si O O O Si Si O O Si O O Si O O O O O O O O O Si O Si Si O O O O Si Si O O Si Hf O O O Hf Hf O O O Hf O Hf O Hf Hf O O Hf Hf O O O O Hf O O O O Hf Hf O Hf Hf O O O O O O O O O Hf Hf Hf Hf O O O O O Hf O O Hf O O O O Hf O O O Hf Hf O O O Hf O O O Ta O Ta O O O Ta O O O O O Ta O Li O Ta O Li O O O O Ta", "tags": "100010111010110001101101111100110011101101010001000101011110010100001000112212121111212222222122211212122112112211121222122111111112122211221221111111111111111111111111", "positions_angstrom": [[10.03, 1.939, 11.084], [0.514, 7.755, 8.016], [7.578, 5.099, 6.054], [5.448, 2.96, 7.408], [10.06, 9.683, 10.51], [6.96, 9.418, 5.837], [9.442, 7.291, 11.911], [9.182, 2.813, 12.187], [3.034, 0.294, 9.532], [1.35, 4.02, 5.47], [0.606, 9.14, 12.739], [0.034, 3.964, 6.454], [1.555, 0.896, 10.055], [2.977, 10.395, 12.143], [3.249, 5.728, 5.7], [6.077, 6.374, 8.308], [7.47, 6.648, 5.48], [9.908, 6.043, 9.771], [10.412, 0.728, 10.046], [3.808, 7.034, 6.464], [5.098, 3.078, 10.979], [5.948, 4.29, 11.627], [5.039, 7.69, 5.636], [6.904, 9.454, 18.356], [1.111, 5.735, 11.79], [6.182, 10.475, 13.196], [5.986, 1.965, 10.213], [5.512, 5.842, 11.375], [6.71, 7.757, 7.741], [0.316, 5.029, 7.646], [5.984, 0.416, 9.7], [2.262, 9.005, 12.464], [4.504, 6.445, 7.838], [2.979, 3.756, 7.541], [5.691, 4.843, 14.43], [4.083, 2.366, 12.007], [9.246, 4.429, 11.773], [4.164, 3.02, 8.365], [10.016, 5.824, 11.37], [0.676, 2.759, 16.289], [4.05, 3.232, 5.217], [2.013, 6.136, 9.404], [5.555, 2.891, 5.802], [9.713, 8.898, 11.882], [9.461, 0.794, 8.648], [3.743, 1.508, 8.774], [9.966, 0.881, 7.119], [4.53, 10.168, 10.006], [0.534, 10.145, 6.806], [2.902, 4.169, 5.95], [2.411, 9.718, 8.546], [6.092, 6.297, 9.917], [6.595, 4.036, 5.29], [5.098, 8.183, 14.488], [0.008, 2.388, 6.842], [8.064, 8.1, 17.822], [7.058, 10.251, 10.735], [3.86, 5.882, 11.406], [2.428, 7.974, 11.257], [0.559, 6.25, 8.657], [9.084, 4.483, 5.889], [7.419, 0.308, 12.237], [1.488, 8.949, 7.46], [4.323, 3.821, 9.743], [8.576, 0.774, 6.309], [6.12, 1.372, 5.627], [6.996, 5.216, 7.59], [7.029, 0.372, 6.563], [2.395, 6.363, 10.963], [2.605, 8.134, 6.574], [6.599, 0.377, 8.188], [6.583, 7.89, 6.117], [9.052, 4.349, 19.376], [2.928, 9.394, 19.9], [6.205, 5.921, 23.576], [1.286, 0.673, 21.77], [3.713, 4.248, 19.386], [2.397, 9.42, 22.052], [5.886, 1.885, 16.564], [9.062, 4.171, 21.571], [2.67, 3.908, 17.617], [2.019, 4.359, 15.706], [8.032, 0.384, 17.947], [6.753, 6.293, 18.036], [3.762, 2.423, 23.54], [1.545, 9.31, 18.3], [-0.19, 0.669, 23.157], [3.816, 0.673, 21.576], [9.011, 2.422, 23.531], [2.4, 2.422, 22.06], [7.646, 5.92, 22.048], [9.009, 5.925, 23.527], [6.206, 9.416, 23.576], [-0.164, 5.778, 19.743], [0.953, 2.421, 23.584], [5.061, 0.667, 23.161], [3.813, 4.17, 21.576], [10.115, 0.274, 15.771], [0.04, 9.231, 19.763], [6.532, 4.168, 21.769], [4.057, 7.476, 19.499], [5.06, 7.668, 23.154], [0.313, 5.458, 15.587], [5.06, 4.169, 23.162], [7.648, 2.42, 22.053], [7.038, 4.16, 18.318], [2.724, 5.931, 19.96], [1.283, 4.171, 21.77], [8.051, 6.485, 15.198], [3.163, 7.916, 17.809], [9.06, 7.669, 21.564], [6.533, 0.669, 21.766], [2.592, 3.228, 14.207], [5.823, 10.715, 18.895], [6.017, 0.358, 15.265], [-0.192, 4.17, 23.159], [1.404, 2.214, 18.121], [2.396, 5.922, 22.054], [0.952, 5.923, 23.578], [9.064, 0.674, 21.569], [5.037, 5.709, 19.017], [3.811, 7.668, 21.57], [6.205, 2.417, 23.58], [4.059, 0.84, 19.488], [7.913, 2.245, 19.875], [-0.159, 2.726, 19.248], [9.333, 0.572, 19.486], [2.606, 2.452, 19.909], [7.767, 6.101, 19.932], [1.973, 9.31, 16.215], [8.499, 2.737, 16.921], [-0.192, 7.67, 23.151], [7.894, 9.449, 19.892], [1.279, 7.671, 21.759], [3.763, 9.418, 23.526], [7.646, 9.419, 22.046], [3.611, 7.808, 15.776], [8.858, 5.71, 17.66], [6.53, 7.67, 21.759], [0.954, 9.417, 23.576], [9.423, 7.524, 19.436], [9.012, 9.421, 23.521], [3.761, 5.923, 23.531], [6.375, 9.552, 16.672], [3.053, 1.555, 13.437], [5.87, 8.14, 18.879], [6.244, 6.481, 14.567], [5.063, 2.644, 19.131], [8.638, 9.786, 12.686], [9.682, 2.836, 13.742], [6.807, 2.262, 18.128], [0.217, 7.712, 17.66], [0.354, 0.49, 18.136], [5.53, 6.682, 16.444], [2.822, 0.664, 17.975], [2.504, 8.536, 13.997], [9.684, 6.729, 16.25], [7.883, 1.023, 14.97], [5.477, 8.746, 12.726], [9.985, 8.298, 15.103], [9.408, 2.03, 15.479], [6.112, 6.823, 12.516], [8.541, 9.752, 16.328], [4.09, 0.83, 14.722], [1.369, 0.796, 13.968], [2.954, 6.063, 15.429], [7.815, 1.904, 12.239], [0.804, 9.644, 14.814]]}, "run_times": ["melt and quench of 2 cells with the learned potential PET-MAD, 64 runs (168 atoms): 2,199 to 11,601 s each on 4 vCPUs (AMD EPYC, Intel Xeon).", "r²SCAN relaxation, 127 runs (168 atoms): 124 to 690 s each on 16 vCPUs (AMD EPYC, Intel Xeon).", "HSE06 single point, 4 runs (168 atoms): 436 to 1,161 s each on 16 vCPUs (AMD EPYC, Intel Xeon)."]}